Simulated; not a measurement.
{"formula": "C16H16N4OS", "space_group": "P-1", "property": "spin–orbit splittings at the band edges", "method": {"name": "r²SCAN with spin–orbit coupling", "program": "dft", "known_error": "In our tests on 11 semiconductors with no atom heavier than tellurium, r²SCAN's split-off energies were typically 5% under the measured ones (in Carrier and Wei, arXiv:cond-mat/0403409), while its gaps are usually too narrow, and its spin splittings have had only one test against measurement (Sakano et al., arXiv:1205.3005)."}, "notes": ["The bands, and so the gap, were made self-consistent with spin–orbit coupling, with no atom moved.", "The crystal has an inversion, which with time reversal keeps every level twofold, so no band's spins are split.", "Coordinates of k are in the reciprocal axes of the conventional cell.", "The remaining notes are on the crystal's structure and ground state.", "In a crystal of molecules, the gap in r²SCAN+rVV10 was typically 35 to 45% narrower than by G₀W₀ in our tests."], "structure": {"cell": {"a": 6.243, "b": 9.764, "c": 13.041, "alpha": 107.53, "beta": 98.83, "gamma": 94.96}, "sites": [["C", "2i", 0.0054, 0.1524, 0.1554], ["C", "2i", 0.0698, 0.0486, 0.7354], ["C", "2i", 0.1018, 0.8575, 0.4162], ["C", "2i", 0.1018, 0.9464, 0.2076], ["C", "2i", 0.1007, 0.1527, 0.672], ["C", "2i", 0.1413, 0.0455, 0.1527], ["C", "2i", 0.1699, 0.8434, 0.789], ["C", "2i", 0.1856, 0.7166, 0.3704], ["C", "2i", 0.2067, 0.9428, 0.7349], ["C", "2i", 0.2162, 0.2631, 0.0563], ["C", "2i", 0.2183, 0.378, 0.4936], ["C", "2i", 0.2803, 0.3805, 0.8275], ["C", "2i", 0.3288, 0.474, 0.5937], ["C", "2i", 0.3121, 0.2572, 0.444], ["C", "2i", 0.3911, 0.6795, 0.4158], ["C", "2i", 0.4724, 0.5544, 0.3602], ["H", "2i", 0.0601, 0.8652, 0.496], ["H", "2i", 0.0624, 0.3952, 0.4535], ["H", "2i", 0.1143, 0.5555, 0.8625], ["H", "2i", 0.2101, 0.8649, 0.206], ["H", "2i", 0.2066, 0.1667, -0.0145], ["H", "2i", 0.225, 0.9503, 0.4285], ["H", "2i", 0.2122, 0.3587, 0.0301], ["H", "2i", 0.25, 0.1389, 0.6383], ["H", "2i", 0.2757, 0.7611, 0.79], ["H", "2i", 0.2766, 0.0385, 0.1093], ["H", "2i", 0.2608, 0.5693, 0.6353], ["H", "2i", 0.2305, 0.1811, 0.3655], ["H", "2i", 0.3423, 0.9378, 0.6913], ["H", "2i", 0.3552, 0.5687, 0.9548], ["H", "2i", 0.3684, 0.2759, 0.1146], ["H", "2i", 0.3796, 0.4841, 0.2821], ["O", "2i", 0.0309, 0.2565, 0.1074], ["N", "2i", 0.0583, 0.6283, 0.2841], ["N", "2i", 0.1169, 0.3062, 0.7422], ["N", "2i", 0.2552, 0.5165, 0.8811], ["N", "2i", 0.4975, 0.7732, 0.5123], ["S", "2i", 0.5028, 0.3045, 0.8591]], "relaxed_in": "r²SCAN+rVV10", "starting_structure": "a measured one from the Crystallography Open Database"}, "values": {"r²SCAN_gap_without_the_coupling_eV": 2.42, "r²SCAN_gap_with_the_coupling_eV": 2.42, "valence_top_at": "near k = (0, 0.17, 0.04)", "conduction_bottom_at": "zone-boundary point k = (0.5, −0.5, 0)", "valence_spin_splitting_meV": 0, "valence_spin_splitting_coefficient_α_eV_Å": 0, "conduction_spin_splitting_meV": 0, "conduction_spin_splitting_coefficient_α_eV_Å": 0}, "ground_state": {"method": "r²SCAN+rVV10", "program": "dft", "energy_above_hull_meV_per_atom": 226, "magnetic_order": "none"}, "notes_on_the_results": {"notes": ["Without the coupling, neither edge is a threefold level that lies clear of the other bands, so no split-off energy is given.", "The remaining notes are on the crystal's structure and ground state.", "Its volume ends 6% smaller than in the measured structure from which it began. The calculation leaves out thermal and zero-point expansion."]}, "run_times": {"this_property": ["r²SCAN single point, 2 runs (76 atoms): 12 s (16 k-points) and 43 s (72 k-points) on 16 vCPUs (Intel Xeon).", "r²SCAN single point with band energies, 3 runs (76 atoms, 16 k-points): from 22 s (bands at 67 k-points) to 61 s (bands at 89 k-points) on 16 vCPUs (Intel Xeon), summing to 2.1 min.", "r²SCAN+SOC single point with band energies (76 atoms, 16 k-points, with a search for the band edges over many further k-points): 45 s on 16 vCPUs (Intel Xeon).", "Together these used 60 vCPU-minutes."]}}